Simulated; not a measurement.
{"formula": "Sc4AuAlC2", "space_group": "P-6m2", "property": "magnetic ground state among collinear orders", "method": {"name": "r²SCAN", "program": "dft", "known_error": "On metals with no moment on V to Ni or in an f shell in our tests, it told rightly whether a magnet has a net moment or is an antiferromagnet in 4 of 7, gave moments to 7 of 18 that have no magnetic order, and made weak magnets' moments several times too large. Its competing phases and elements may have used any of our builds. Put on one zero, their energies agreed within 0.13 meV per atom in nine of ten, but about one magnetic run in fifty ended in another state."}, "notes": ["The moments are spins alone, and a site's is that within a sphere whose radius is about 0.4 of its atom's shortest bond.", "A label such as Sc2 counts that element's sites, in the structure's order.", "The values with spin–orbit coupling rest on a further run, with no atom moved and the spins started along c. All the others leave it out.", "The polarisation is averaged over about 0.1 eV."], "caution": "Some of these results are doubtful; see the notes after them.", "structure": {"cell": {"a": 3.348, "c": 14.157}, "sites": [["Sc", "2g", 0, 0, 0.3275], ["Sc", "2h", "1/3", "2/3", 0.1548], ["Au", "1a", 0, 0, 0], ["Al", "1d", "1/3", "2/3", 0.5], ["C", "2i", "2/3", "1/3", 0.2377]], "relaxed_in": "r²SCAN", "starting_structure": "a calculated one from the Open Quantum Materials Database"}, "values": {"magnetic_order": "ferromagnetic", "kind_of_order_is_decided_in_this_method": true, "net_moment_μB_per_formula_unit": 0.51, "magnetisation_T": 0.043, "site_moments_μB": {"Sc2": 0.07}, "spin_polarisation_at_fermi_level_percent": 52, "with_spin_orbit": {"net_spin_moment_μB_per_formula_unit": 0.42}, "without_it_on_the_same_k_points": {"net_spin_moment_μB_per_formula_unit": 0.48}, "list_of_orders": [{"order": "parallel spins", "energy_meV_per_magnetic_atom": 0}, {"order": "no moments", "energy_meV_per_magnetic_atom": 10.8}]}, "ground_state": {"method": "r²SCAN", "program": "dft", "energy_above_hull_meV_per_atom": 101}, "notes_on_the_results": {"notes": ["By their coarse meshes of k-points, the list's energies can be several meV off.", "DFT often gives a metal weak moments that the real one lacks, so this one's may not be real.", "This is the lowest state found from seven collinear starts. The list's distances and energies, per magnetic atom, are from rougher runs with fewer k-points, on the structure relaxed from parallel spins. With the two compared states relaxed and with the full k-points, the best other state lies 4.5 meV per magnetic atom higher. Most of the moment lies outside the spheres of the atoms that count as magnetic, so these energies aren't couplings between those atoms' spins. The atoms that count as magnetic here are half of the Sc."]}}